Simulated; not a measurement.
{"formula": "V2CrRh", "space_group": "P4/mmm", "property": "magnetocrystalline anisotropy and orbital moments", "method": {"name": "r²SCAN with spin–orbit coupling, in the projected form, by second variation, summed by tetrahedra, without the spins' canting", "program": "dft", "known_error": "On 20 ferromagnetic metals in our tests, given their measured structures and orders, it had the measured easy direction for 16 and the anisotropy constant within a factor of two for 10, but another order can reverse its sign. r²SCAN has no unique form for spins that can tilt. On 60 random magnets with small cells, in the DFT code but with smearing, older PAW data and coarser k-meshes, the spin–orbit part in its multicollinear form, which we trust less, differed from the projected form's by a median of 21%, and had the other sign for 6."}, "notes": ["In the calculated order, spins are opposed in all of the Cr–V pairs at 2.60 Å and in none of the Cr–Cr pairs at 2.96 Å. The real crystal's pattern can be another.", "The anisotropy is for 0 K, and includes the dipolar energy. We haven't tested the orbital moments against measurements.", "The remaining notes are on the crystal's structure and ground state.", "r²SCAN puts the magnetic metals Cr, Fe and Co too low in energy beside many of their compounds, so one that has been made can seem unstable, most of all where that element is among its competing phases.", "r²SCAN can give a metal moments that are too large, or that the real one lacks, and can choose the wrong order."], "caution": "Some of these results are doubtful; see the notes after them.", "structure": {"cell": {"a": 4.266, "c": 2.96}, "sites": [["V", "2e", 0, 0.5, 0.5], ["Cr", "1a", 0, 0, 0], ["Rh", "1c", 0.5, 0.5, 0]], "relaxed_in": "r²SCAN", "starting_structure": "a calculated one from the Alexandria database"}, "values": {"anisotropy_constant_MJ_per_m3": 0.036, "anisotropy_energy_meV_per_magnetic_atom": 0.0041, "easy_axis": "c", "direction_is_clear_of_the_k_point_error": false, "spin_magnetisation_T": 0.24, "orbital_moments_μB": {"spins along c": {"V": -0.017, "Cr": -0.003, "Rh": -0.012}, "spins along a": {"V": -0.017, "Cr": -0.004, "Rh": -0.017}}}, "ground_state": {"method": "r²SCAN", "program": "dft", "energy_above_hull_meV_per_atom": 72, "magnetic_order": "ferrimagnetic"}, "notes_on_the_results": {"notes": ["Spin–orbit coupling is added to the collinear state by second variation. In r²SCAN the spin moments within atomic spheres are V 1.46, Cr −2.08, Rh 0.03 μB. The magnetic atoms are taken to be those of V and Cr.", "The easy axis comes out as c. Spins at right angles to it, along a, cost 0.0041 meV per magnetic atom more, so K = 0.036 MJ/m³, to within about 0.091 from the k-points and how they are summed. K is too near its error, so which direction is easier isn't settled.", "In meV per magnetic atom, the energy along a less that along c is made of +0.0151 from spin–orbit coupling in second variation with smearing, −0.0204 from removing the smearing and +0.0094 from the dipolar fields between the atoms (without a sample's shape). Half the change in each element's spin–orbit energy is V −0.0109, Cr −0.0055, Rh +0.0293. That splits what two elements cause together equally between them, and would add up to the first part if second order were exact. The shares leave out what removing the smearing adds, so they are at best a rough guide to which element causes the anisotropy.", "Orbital moments are means over a site's atoms, projected on orthogonalised (Löwdin) atomic orbitals, in second variation, and positive where parallel to the atom's spin.", "The anisotropy field 2|K|/M would be 0.384 T and the hardness 0.90, but no field, magnetic hardness or energy product is given as a value, since K's sign isn't settled.", "The dipolar part is summed over the spin density of the run without spin–orbit coupling. It leaves out each atom's field on itself, taking an atom to be all the points that lie nearest to it. With touching spheres as the atoms, it would be +0.0097 meV per magnetic atom, in place of +0.0094.", "In its projected form, r²SCAN sees the spin density only along the direction that is being tested, so a tilt of the spins away from that direction has no exchange field. Symmetry lets the spins cant when they lie along some of these directions. The projected form leaves out the energy of that canting, which can exceed the whole anisotropy, and reverse its sign.", "The finest k-mesh has 18,522 points. The directions' energies are summed on it by tetrahedra, which have no smearing but converge more slowly with the k-mesh. The density, the spin and orbital moments and the elements' shares have a Gaussian smearing of 0.1 eV. The PAW data and the cutoff, of 528 eV, are the defaults of the DFT code."]}, "run_times": {"this_property": ["r²SCAN single point (4 atoms, 686 k-points, spin-polarised): 14 s on 4 vCPUs (Intel Xeon).", "NumPy and SciPy, dipolar sum over the spin density: 2 s on 4 vCPUs (Intel Xeon).", "r²SCAN single point with force-theorem magnetic anisotropy, continued from the converged state, 2 runs (4 atoms, 686 k-points, spin-polarised): 96 s (5,488-point k-mesh for the non-self-consistent bands) and 3.1 min (18,522-point k-mesh for the non-self-consistent bands) on 4 vCPUs (Intel Xeon).", "Together these used 20 vCPU-minutes."]}}